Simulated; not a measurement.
{"formula": "Ba4Si2Te5Se3", "space_group": "P1", "property": "surface energy and band edges", "of": {"face": "(0 0 1)", "terminations": ["Ba, with Te at 0.52 Å beneath it as cut", "Ba, with Te at 0.45 Å beneath it as cut"]}, "method": {"name": "r²SCAN+rVV10 on a slab, with HSE06 for the band edges that are marked so", "program": "dft", "known_error": "In our tests on ten faces, ionisation energies were on average 0.4 eV off in HSE06 and 0.8 in r²SCAN, and up to 1.1 and 1.7 too low (MgO), and seven faces' affinities 0.3 and 0.4 eV off on average, and up to 0.9 and 1.2; the surface energy is untested."}, "notes": ["The cut breaks 5.6 Ba–Se (3.34 to 3.42 Å) and 5.6 Ba–Te (3.46 to 3.55 Å) bonds per nm², for the two new faces together.", "The slab's two sides differ, so its energy and stress are their means, and any pair of numbers is in the order of the terminations.", "The slab is bare and stoichiometric. A learned potential (PET-OMat) chose its cut and starting positions, from which r²SCAN+rVV10 relaxed it, with its middle held. A reconstruction may have been missed.", "The remaining notes are on the crystal's structure and ground state.", "The gap in r²SCAN+rVV10 is typically 20 to 30% too narrow, by our tests.", "With spin–orbit coupling a gap in r²SCAN+rVV10 is usually too narrow, so it needn't be nearer the real one than the gap without."], "values": {"mean_surface_energy_J_per_m2": 0.43, "ionisation_energy_eV": [3.97, 3.93], "electron_affinity_eV": [2.2, 2.16], "ionisation_energy_hse06_eV": [4.18, 4.14], "electron_affinity_hse06_eV": [2.0, 1.96], "mean_tensile_surface_stress_averaged_over_directions_N_per_m": 0.3, "outer_atoms_move_out_from_slab_middle_A": [{"Ba": -0.45}, {"Ba": -0.4}]}, "structure": {"cell": {"a": 7.277, "b": 7.364, "c": 9.447, "alpha": 71.27, "beta": 89.91, "gamma": 89.97}, "sites": [["Ba", "1a", 0, 0, 0], ["Ba", "1a", 0.0003, 0.9572, 0.5092], ["Ba", "1a", 0.4804, 0.4639, 0.3772], ["Ba", "1a", 0.4864, 0.4251, 0.9035], ["Si", "1a", 0.487, 0.0049, 0.7416], ["Si", "1a", 0.9902, 0.4149, 0.1545], ["Te", "1a", 0.4928, 0.8086, 0.5677], ["Te", "1a", 0.494, 0.8429, 0.0202], ["Te", "1a", 0.754, 0.2279, 0.6791], ["Te", "1a", 0.9918, 0.6124, 0.3273], ["Te", "1a", 0.9946, 0.5866, 0.8785], ["Se", "1a", 0.2387, 0.216, 0.2095], ["Se", "1a", 0.2412, 0.2033, 0.6866], ["Se", "1a", 0.7433, 0.2169, 0.2097]], "relaxed_in": "r²SCAN+rVV10", "starting_structure": "a guess, made by putting other elements into another crystal's structure, and relaxing or resizing it with learned potentials", "slab": {"atoms": 42, "thickness_A": 26.8, "surface_cell": {"a": 7.28, "b": 7.36, "gamma": 90.0}}}, "ground_state": {"method": "r²SCAN+rVV10", "program": "dft", "energy_above_hull_meV_per_atom": 7, "magnetic_order": "none"}, "notes_on_the_results": {"notes": ["The values leave out spin–orbit coupling, which takes the crystal's gap from 1.77 to 1.63 eV, and can move both band edges."]}, "run_times": {"this_property": ["The learned potential PET-OMat, first guess at the structure, which DFT may not use (14 atoms): 13 s on 4 vCPUs (AMD EPYC).", "The learned potential PET-OMat, screening and relaxations of candidate slabs, 3 runs (at most 128 atoms): from 46 s (1 face) to 6.7 min (15 faces) on 16 vCPUs (AMD EPYC), summing to 8.9 min.", "r²SCAN+rVV10 single point, 18 runs: from 7 s (28 atoms, 4 k-points, cell with vacuum) to 81 s (42 atoms, 9 k-points, cell with vacuum) on 16 vCPUs, summing to 11 min.", "r²SCAN+rVV10 single point (14 atoms, 3×3×3 k-mesh): 35 s on 4 vCPUs (Intel Xeon).", "r²SCAN+rVV10 relaxation in a fixed cell, 8 runs (cell with vacuum): from 15 s (28 atoms, 6 k-points, 4 steps) to 2.0 min (42 atoms, 6 k-points, 6 steps) on 16 vCPUs, summing to 5.7 min.", "r²SCAN+rVV10 single point with band energies, 4 runs (42 atoms, 9 k-points, cell with vacuum): from 62 s (bands at 17 k-points) to 3.1 min (bands at 20 k-points) on 16 vCPUs, summing to 7.8 min.", "r²SCAN+rVV10 single point with band energies, 2 runs (14 atoms, bands at 1 k-point): 31 s (18 k-points) and 35 s (24 k-points) on 4 vCPUs (Intel Xeon).", "HSE06 single point with band energies (14 atoms, 24 k-points, bands at 2 k-points): 47 s on 32 vCPUs (Intel Xeon).", "HSE06 single point, 4 runs (28 atoms, 4 k-points, cell with vacuum): 58 to 76 s each on 16 vCPUs (Intel Xeon), summing to 4.5 min.", "Together these used 11 vCPU-hours.", "These runs were for 4 cuts of its faces together."]}}